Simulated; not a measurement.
{"material": "amorphous Zn₇₂Sn₂₈ oxide", "family": "amorphous oxide semiconductors", "design": {"base": "Zn", "second": "Sn", "second_percent": 28, "third": null, "third_percent": 0, "fourth": null, "fourth_percent": 0}, "nominal_atomic_percent": {"O": 56.14, "Sn": 12.28, "Zn": 31.58}, "method": "One cell of this glass, which learned potentials quenched from the melt and DFT then relaxed. One cell's values scatter about the glass's. Springs kept the hot anions from pairing. So fast a quench leaves more disorder than a real glass has, and the composition may really crystallise or unmix. VASP then calculated the cells in r²SCAN+rVV10 at one k-point, without spin. A cell counts as relaxed if no force is over 0.15 eV/Å. A learned potential proposes how the ions follow a strain or a field, and directions in which it slides are pinned. That can leave one cell's modulus a fifth too high. The moduli are Voigt's averages, an upper bound. Neighbours are counted within 1.32 times the cation's usual distance to its three nearest anions, and their means are over the cations. The mean bond length averages each kind of bond's median. The formation energy is from the elements' crystals and molecules, whose runs had their own cutoff and k-meshes, with no correction. The electrons' responses are plain r²SCAN's. ε∞ is from our DFT code, by perturbation theory on a 3×3×3 mesh, with the cells as VASP had relaxed them. The ions' part of κ is VASP's, with Born charges from a finite field at one k-point. The spectrum is VASP's, of independent electrons on a 3×3×3 mesh, with the empty bands raised by HSE06's shift. Tauc's line is fitted where α is 30,000 to 200,000 per cm, and no gap is given where it ends well below the cells' lowest transitions. The index is at 633 nm, from our DFT code's ε∞, with that spectrum's dispersion.", "check_against_measurements": {"summary": "Against measurements on dense films and bulk glasses of oxides and oxynitrides, this method's mean error, and its root-mean-square error in a change, were: density 1% low and 5% (45 cases); Young's modulus 18% low and 21% (29 cases); index 1% high and 3% (34 cases); dielectric constant κ 3% low and 37% (76 cases); Tauc gap 13% low and 23% (31 cases, and 1 with no value). Over amorphous materials of all sorts, they were 1% high and 2% for 50 bond lengths, and 1% high and 13% for 53 coordination numbers. No formation energy or thermal conductivity was compared. Those cases had ε∞ from VASP's finite field at one k-point, so the index and κ with our DFT code's ε∞ haven't been compared with measurements.", "properties": {"density": {"bar": "met", "least_change_taken_as_resolved": "12%"}, "Young's modulus": {"bar": "missed, with an error in a change of 21% (23% among films), against a bar of 11% and 64% for predicting no change", "least_change_taken_as_resolved": "26%"}, "refractive index": {"bar": "missed, with an error in a change of 4.1% among films, against a bar of 3.5% and 19% for predicting no change", "least_change_taken_as_resolved": "7%"}, "dielectric constant κ": {"bar": "missed, with an error in a change of 37% (45% among films), against a bar of 15% and 90% for predicting no change", "least_change_taken_as_resolved": "57%"}, "mean bond length": {"bar": "missed, with an error in a change of 2.7% among films, against a bar of 2% and 22% for predicting no change", "least_change_taken_as_resolved": "4%"}, "mean coordination number": {"bar": "missed, with an error in a change of 13% (15% among films), against a bar of 10% and 69% for predicting no change", "least_change_taken_as_resolved": "17%"}}}, "atoms_in_the_cell": {"O": 55, "Sn": 12, "Zn": 31}, "density_g_per_cm3": 5.974, "youngs_modulus_gpa": 113.607, "mean_coordination": 4.767, "mean_bond_length_angstrom": 2.019, "formation_energy_ev_per_atom": -1.644, "static_dielectric_constant": 14.394, "refractive_index": 2.116, "bulk_modulus_gpa": 112.393, "shear_modulus_gpa": 42.66, "electronic_dielectric_constant": 4.226, "hse06_gap_between_levels_at_gamma_ev": 2.349, "failures": [], "structure_from_the_learned_potential": {"cubic_cell_side_angstrom": 10.641, "positions_angstrom": {"O": [[6.823, 0.559, 2.721], [2.731, 7.437, 8.614], [0.499, 9.106, 7.181], [2.652, 6.326, 5.901], [9.722, 3.432, 1.981], [0.363, 6.861, 4.714], [5.901, 7.3, 6.413], [10.452, 8.455, 9.742], [2.471, 10.404, 9.868], [5.176, 5.662, 3.663], [5.0, 10.424, 0.858], [10.586, 6.103, 7.519], [7.483, 5.899, 1.081], [3.811, 0.73, 4.605], [6.673, 10.475, 5.704], [3.52, 8.991, 6.391], [4.303, 5.269, 0.724], [2.359, 10.481, 2.138], [8.469, 2.377, 4.2], [2.879, 4.309, 8.547], [6.924, 2.839, 0.867], [4.501, 2.833, 2.713], [0.139, 4.206, 5.121], [3.8, 7.994, 3.684], [7.948, 9.132, 7.739], [6.437, 2.153, 8.065], [8.523, 0.738, 9.374], [8.994, 3.559, 8.795], [0.83, 1.379, 3.938], [2.693, 7.601, 0.773], [3.632, 1.723, 7.657], [5.1, 4.614, 6.682], [8.749, 5.978, 3.614], [10.552, 8.324, 2.174], [8.64, 1.349, 6.75], [7.881, 4.845, 6.406], [2.849, 3.628, 4.774], [1.93, 2.621, 1.495], [10.569, 5.525, 0.26], [10.349, 0.412, 1.14], [0.7, 2.356, 9.673], [8.848, 7.603, 5.847], [6.178, 4.489, 9.169], [5.493, 7.654, 1.535], [9.496, 9.935, 4.074], [4.423, 2.441, 10.204], [2.212, 5.526, 2.616], [5.971, 2.539, 5.207], [7.754, 8.958, 0.47], [1.384, 9.547, 4.561], [0.747, 1.577, 7.094], [8.214, 6.607, 8.723], [5.281, 10.201, 8.256], [5.516, 7.072, 9.098], [7.322, 8.322, 3.51]], "Sn": [[9.578, 8.025, 7.894], [4.72, 3.323, 8.276], [7.115, 0.273, 7.763], [0.465, 10.287, 2.823], [6.526, 5.847, 7.666], [4.796, 3.917, 4.57], [9.53, 5.667, 5.681], [6.464, 9.398, 1.88], [1.727, 5.277, 4.48], [3.833, 6.654, 2.223], [9.871, 1.841, 8.338], [9.398, 7.94, 3.774]], "Zn": [[3.294, 9.444, 0.785], [6.149, 4.633, 0.53], [1.603, 9.037, 8.837], [9.165, 5.24, 1.724], [3.201, 9.752, 3.84], [7.441, 2.767, 9.656], [8.336, 0.566, 4.829], [9.321, 9.928, 10.61], [5.68, 0.901, 4.261], [7.067, 7.327, 10.336], [2.038, 5.846, 7.724], [2.672, 2.002, 3.368], [4.311, 7.303, 5.381], [9.662, 5.291, 9.189], [7.117, 8.601, 5.741], [1.982, 2.615, 8.163], [3.483, 3.547, 1.005], [7.644, 2.956, 6.039], [5.398, 1.66, 1.351], [1.458, 1.033, 0.379], [8.071, 2.332, 2.308], [0.814, 0.321, 5.723], [3.98, 0.218, 6.513], [4.197, 0.625, 9.47], [6.818, 6.472, 2.889], [0.502, 3.621, 0.633], [10.3, 2.859, 3.772], [1.677, 8.153, 5.893], [0.69, 7.31, 0.647], [3.771, 6.512, 9.93], [4.577, 8.373, 7.942]]}}, "structure_relaxed_by_dft": {"cubic_cell_side_angstrom": 10.638, "positions_angstrom": {"O": [[6.84, 0.558, 2.712], [2.729, 7.446, 8.606], [0.488, 9.118, 7.169], [2.653, 6.325, 5.898], [9.716, 3.43, 1.983], [0.362, 6.859, 4.706], [5.9, 7.305, 6.409], [10.45, 8.454, 9.734], [2.468, 10.406, 9.861], [5.171, 5.658, 3.658], [4.995, 10.417, 0.868], [10.586, 6.104, 7.512], [7.483, 5.895, 1.085], [3.819, 0.736, 4.584], [6.669, 10.481, 5.703], [3.517, 9.0, 6.383], [4.3, 5.269, 0.724], [2.356, 10.477, 2.127], [8.457, 2.387, 4.202], [2.886, 4.326, 8.566], [6.926, 2.834, 0.861], [4.521, 2.842, 2.713], [0.138, 4.201, 5.129], [3.787, 7.981, 3.682], [7.939, 9.126, 7.735], [6.434, 2.151, 8.068], [8.526, 0.725, 9.378], [8.999, 3.552, 8.767], [0.824, 1.374, 3.948], [2.689, 7.595, 0.771], [3.631, 1.742, 7.637], [5.092, 4.62, 6.682], [8.747, 5.97, 3.616], [10.538, 8.326, 2.168], [8.644, 1.344, 6.751], [7.869, 4.851, 6.401], [2.846, 3.625, 4.769], [1.932, 2.623, 1.508], [10.579, 5.521, 0.257], [10.343, 0.423, 1.155], [0.699, 2.354, 9.682], [8.848, 7.6, 5.847], [6.182, 4.49, 9.169], [5.491, 7.648, 1.529], [9.496, 9.929, 4.085], [4.413, 2.439, 10.202], [2.207, 5.521, 2.612], [5.968, 2.536, 5.226], [7.751, 8.954, 0.478], [1.396, 9.539, 4.553], [0.753, 1.575, 7.098], [8.212, 6.603, 8.718], [5.282, 10.198, 8.266], [5.512, 7.067, 9.095], [7.319, 8.32, 3.512]], "Sn": [[9.572, 8.022, 7.89], [4.723, 3.328, 8.276], [7.112, 0.272, 7.763], [0.466, 10.285, 2.831], [6.522, 5.852, 7.666], [4.797, 3.911, 4.57], [9.524, 5.662, 5.677], [6.456, 9.389, 1.885], [1.722, 5.278, 4.477], [3.828, 6.648, 2.215], [9.876, 1.826, 8.344], [9.399, 7.935, 3.777]], "Zn": [[3.293, 9.435, 0.774], [6.146, 4.63, 0.538], [1.598, 9.045, 8.825], [9.172, 5.246, 1.721], [3.215, 9.748, 3.826], [7.448, 2.776, 9.652], [8.342, 0.573, 4.835], [9.324, 9.922, 10.627], [5.692, 0.909, 4.251], [7.065, 7.322, 10.336], [2.034, 5.852, 7.721], [2.666, 2.006, 3.369], [4.315, 7.298, 5.379], [9.66, 5.283, 9.189], [7.115, 8.604, 5.73], [1.981, 2.623, 8.174], [3.481, 3.546, 1.0], [7.643, 2.956, 6.055], [5.398, 1.654, 1.351], [1.469, 1.032, 0.395], [8.073, 2.32, 2.303], [0.808, 0.307, 5.732], [3.977, 0.232, 6.499], [4.186, 0.629, 9.455], [6.819, 6.46, 2.899], [0.495, 3.61, 0.638], [10.297, 2.857, 3.773], [1.685, 8.157, 5.894], [0.69, 7.314, 0.639], [3.767, 6.502, 9.918], [4.576, 8.375, 7.937]]}}, "run_times": ["r²SCAN response to a field in our DFT code, 4 runs (98 atoms): 28 to 33 s each on one H100."]}